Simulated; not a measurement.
{"formula": "La3IrPd2Sn3", "space_group": "P-62m", "property": "band gap", "method": {"name": "HSE06, without phonons or spin–orbit coupling", "program": "dft", "known_error": "In our tests HSE06 closed several narrow gaps, of up to 0.3 eV, and an optical one of 0.75 eV. A zero can also be false where the real crystal has a lower symmetry."}, "structure": {"cell": {"a": 7.672, "c": 4.19}, "sites": [["La", "3f", 0.4106, 0, 0], ["Ir", "1a", 0, 0, 0], ["Pd", "2d", "1/3", "2/3", 0.5], ["Sn", "3g", 0.7558, 0, 0.5]], "relaxed_in": "r²SCAN", "starting_structure": "a calculated one from the Open Quantum Materials Database"}, "values": {"band_gap_eV": 0.0, "band_gap_with_spin_orbit_eV": null}, "ground_state": {"method": "r²SCAN", "program": "dft", "energy_above_hull_meV_per_atom": 0, "band_gap_eV": 0.0, "band_gap_with_spin_orbit_eV": 0.0, "magnetic_order": "none"}, "notes_on_the_results": {"notes": ["HSE06 with spin–orbit coupling wasn't run, since so plain a metal would have no gap with it either."]}, "run_times": {"this_property": ["HSE06 single point with band energies (9 atoms, 112 k-points, bands at 7 k-points): 59 s on 16 vCPUs (AMD EPYC)."]}}